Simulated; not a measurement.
{"formula": "NaBH4", "space_group": "P4_2/nmc", "property": "relaxed structure and ground state", "method": {"name": "r²SCAN0", "program": "dft", "in_general": "The crystal is relaxed with density functional theory in a plane-wave PAW code, using r²SCAN0, a hybrid of r²SCAN with a quarter of exact exchange, with spin. DFT starts from a learned potential's guess (PET-MAD or PET-OMat) where that lies near the starting structure, and from the starting structure too where the guess goes far. A few collinear magnetic orders are tried wherever a moment survives, and the relaxation keeps the starting symmetry unless such an order lowers it. All this is at 0 K, for perfectly ordered crystals, without zero-point energy, spin–orbit coupling, a Hubbard U or long-range dispersion forces. Here r²SCAN relaxes each crystal first and searches its magnetic orders. r²SCAN0 then relaxes it again on a coarser k-mesh, and its energy is corrected to the usual mesh by the change that r²SCAN shows between the two. In HSE06, where we tested it, that leaves an error of about 2 meV per atom in an insulator, and up to 20 in a metal. Where both functionals give a crystal no moments and a gap of over 0.15 eV, and r²SCAN shows that the coarser mesh displaces its structure, that is corrected in the same way.", "caveats": ["At room temperature it is cubic, with its BH₄ ions oriented at random. This is the ordered tetragonal form that it takes when cold."]}, "values": {"volume_Å3_per_atom": 8.85, "density_g_per_cm3": 1.18, "formation_energy_eV_per_atom": -0.394, "band_gap_eV": 8.66, "least_direct_gap_eV": 8.71, "magnetic_order": "none"}, "structure": {"origin_choice": 2, "cell": {"a": 4.287, "c": 5.782}, "sites": [["Na", "2a", 0.75, 0.25, 0.75], ["B", "2b", 0.75, 0.25, 0.25], ["H", "8g", 0.25, 0.5178, 0.6294]], "relaxed_in": "r²SCAN0", "starting_structure": "a calculated one from the Materials Project", "before_relaxation": {"space_group": "P4_2/nmc", "origin_choice": 2, "cell": {"a": 4.276, "c": 5.799}, "sites": [["Na", "2a", 0.75, 0.25, 0.75], ["B", "2b", 0.75, 0.25, 0.25], ["H", "8g", 0.25, 0.5168, 0.6293]]}}, "notes_on_the_results": {"notes": ["Relaxed NaBH₄: space group P4_2/nmc, 12 atoms in the primitive cell, 8.85 Å³ per atom, 1.18 g/cm³", "Neighbours: Na has 12 H (4 at 2.41 and 8 at 2.53 Å). B has 4 H at 1.22 Å. H has 1 B at 1.22 Å and 3 Na (1 at 2.41 and 2 at 2.53 Å).", "Formation energy: −0.394 eV per atom, from bcc Na (space group Im-3m), α-rhombohedral B (space group R-3m) and H₂ molecules.", "Magnetism: no moments.", "r²SCAN had relaxed the crystal to 8.92 Å³ per atom.", "Band gap (r²SCAN0): 8.66 eV, indirect, from Γ to a point near k = (0, 0, 0.2). At their nearest, the two edges' k-points lie 0.22 Å⁻¹ apart. The least direct gap is 8.71 eV, at a point near k = (0, 0, 0.17). On this structure r²SCAN's gap is 6.85 eV, and its least direct gap is 6.90 eV. Here k is in the reciprocal axes of the conventional cell."]}, "run_times": {"this_calculation": ["r²SCAN single point, 3 runs (12 atoms): from 3 s (32 k-points) to 4 s (360 k-points) on 4 vCPUs, summing to 11 s.", "r²SCAN relaxation (12 atoms, 96 k-points, 8 steps): 6 s on 4 vCPUs (Intel Xeon).", "r²SCAN relaxation (12 atoms, 360 k-points, 2 steps): 3 s on 16 vCPUs (AMD EPYC).", "r²SCAN0 relaxation (12 atoms, 32 k-points, 6 steps): 10 s on 16 vCPUs (AMD EPYC).", "r²SCAN single point with band energies, 2 runs (12 atoms, 96 k-points): 4 s (bands at 17 k-points) and 5 s (bands at 78 k-points) on 4 vCPUs (AMD EPYC).", "r²SCAN0 single point with band energies (12 atoms, 54 k-points, bands at 4 k-points): 6 s on 16 vCPUs (AMD EPYC).", "Together these used 6.8 vCPU-minutes."]}}